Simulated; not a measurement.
{"formula": "Rb2MgCl4", "space_group": "I4/mmm", "property": "relaxed structure and formation energy", "method": {"name": "r²SCAN+rVV10", "program": "dft"}, "notes": ["A learned potential took the relaxation's first steps, and DFT finished it. No distortion of lower symmetry was looked for, except any that an order of spins or orbitals brings, so the crystal may be unstable against one.", "The hull is built from a list of measured and predicted phases of these elements, in the same method. Most of those were relaxed by a learned potential and then loosely by DFT, which in a few left the potential's cell as it was.", "A label such as Cl1 counts that element's sites, in the structure's order.", "The formation energy is relative to bcc Rb, hcp Mg and Cl₂ molecules.", "The relaxed crystal is itself among the listed phases, one from the Materials Project.", "The gap of a halide in r²SCAN+rVV10 is typically 25 to 35% too narrow, by our tests."], "structure": {"cell": {"a": 4.949, "c": 16.098}, "sites": [["Rb", "4e", 0, 0, 0.3569], ["Mg", "2a", 0, 0, 0], ["Cl", "4c", 0, 0.5, 0], ["Cl", "4e", 0, 0, 0.1558]], "relaxed_in": "r²SCAN+rVV10", "before_relaxation": {"source": "a calculated one from the Materials Project", "space_group": "I4/mmm", "cell": {"a": 4.99, "c": 16.21}, "sites": [["Rb", "4e", 0, 0, 0.357], ["Mg", "2a", 0, 0, 0], ["Cl", "4c", 0, 0.5, 0], ["Cl", "4e", 0, 0, 0.1549]]}}, "values": {"formation_energy_eV_per_atom": -2.31, "energy_above_hull_meV_per_atom": 0, "cohesive_energy_eV_per_atom": 3.56, "band_gap_eV": 5.66, "gap_is_direct": false, "least_direct_gap_eV": 5.88, "density_g_per_cm3": 2.84, "volume_Å3_per_atom": 28.16, "magnetic_order": "none", "dimensions_of_bonding": 3, "is_polar": false, "nearest_neighbours_Å": {"Mg–Cl": 2.47, "Rb–Cl": 3.24}, "neighbours": {"Rb": "9 Cl (1 at 3.24, 4 at 3.38 and 4 at 3.51 Å)", "Mg": "6 Cl (4 at 2.47 and 2 at 2.51 Å) [MgCl₆ octahedron]", "Cl1": "2 Mg at 2.47 Å (180° apart) and 4 Rb at 3.38 Å", "Cl2": "1 Mg at 2.51 Å and 5 Rb (1 at 3.24 and 4 at 3.51 Å)"}, "lowest_mixture_of_other_formulas": [{"formula": "Rb3Mg2Cl7", "space_group": "I4/mmm", "share_of_atoms": 0.686, "formation_energy_eV_per_atom": -2.31, "structure_is_from": "Alexandria"}, {"formula": "Rb4MgCl6", "space_group": "R-3c", "share_of_atoms": 0.314, "formation_energy_eV_per_atom": -2.3, "structure_is_from": "Alexandria"}], "energy_above_that_mixture_meV_per_atom": -3}, "notes_on_the_results": {"notes": ["Through its 6 Cl, Mg shares corners with 4 Mg (Mg–Cl–Mg 180°). That count leaves out Rb.", "Learned potentials relaxed some other structures of this formula and put them higher, and DFT didn't calculate them, so one may still be lower. The nearest are in space groups Pnma and Pna2_1, and are estimated to lie about 40 and 40 meV per atom higher.", "No moments survive from a start with parallel spins.", "The band gap is indirect, from the zone-boundary point k = (0.5, 0.5, 0) to Γ. The least direct gap lies at Γ. Here k is in the reciprocal axes of the conventional cell."], "on_the_method": {"known_error": "On compounds with a large volume per atom in our tests, it missed measured formation enthalpies by 0.06 eV per atom and volumes by 1.7% on average. Its competing phases and elements may have used any of our builds. Put on one zero, their energies agreed within 0.13 meV per atom in nine of ten, but about one magnetic run in fifty ended in another state."}}, "run_times": {"relaxation_and_ground_state": ["r²SCAN+rVV10 single point, 2 runs (7 atoms): 5 s (75 k-points, spin-polarised) and 6 s (243 k-points) on 4 vCPUs.", "r²SCAN+rVV10 relaxation (7 atoms, 75 k-points, 5 steps): 7 s on 4 vCPUs (AMD EPYC 9R45).", "r²SCAN+rVV10 single point with band energies, 2 runs (7 atoms, 75 k-points): 3 s (bands at 7 k-points) and 7 s (bands at 39 k-points) on 4 vCPUs.", "Together these used 1.9 vCPU-minutes."]}}